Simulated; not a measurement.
{"formula": "Ca2ScMn6Si6", "space_group": "I4/mmm", "property": "orbital make-up of the electronic states", "method": {"name": "r²SCAN, with Löwdin's projections of the states", "program": "our DFT code", "known_error": "In our tests on 61 crystals, our DFT code and VASP agreed within 0.05 eV on a centre and 1 point on a share nine times in ten, but another choice of orbitals often changes a share by 10 to 60% of itself, and typically moves a centre by 0.1 eV, or by 0.3 for an early metal's d and 0.7 for a metal's p."}, "notes": ["Our DFT code projects the states on free atoms' orbitals, made orthogonal by Löwdin's method, and our own script averages over energy, so counts and shares are approximate.", "A shell's centre is the mean energy of the middle 80% of its filled states, over all its element's atoms, and its marks are the means around their 10% and 90% points. Its count includes its share of the bonds, so a formally empty shell has one too.", "Energies are from the Fermi level, and states are counted down to −12 eV, or −17 for Sc 3d and Si 3p. A shell may have gaps between its marks, so its centre is a mean and needn't be a level. Weight in a distant band can pull a mark far out, and the centre too.", "Densities of states are of both spins, and are converged to about 5%, except beside narrow peaks and in dips. Those at the Fermi level are averaged over about 0.1 eV, so beside a steep edge they take in its tail.", "The rest of the states lies in shells that aren't named, such as most elements' outer s, or in no orbital, as between the atoms. Most metals' empty p shells aren't projected on, so their neighbours' counts and shares take in part of that weight.", "The empty d shell of Ca is projected on for the shares, and not for the counts.", "The d shells of Ca and Sc are wide enough to take in part of the neighbours' states, so their weight in the filled states and at the Fermi level can be too high.", "The remaining notes are on the crystal's structure and ground state.", "r²SCAN can give a metal moments that are too large, or that the real one lacks, and can choose the wrong order.", "r²SCAN's large moments on Mn made several metals' volumes over 5% too large in our tests."], "structure": {"cell": {"a": 4.021, "c": 31.179}, "sites": [["Ca", "4e", 0, 0, 0.3346], ["Sc", "2a", 0, 0, 0], ["Mn", "4d", 0, 0.5, 0.25], ["Mn", "8g", 0, 0.5, 0.0808], ["Si", "4e", 0, 0, 0.1264], ["Si", "4e", 0, 0, 0.2043], ["Si", "4e", 0, 0, 0.4629]], "relaxed_in": "r²SCAN", "starting_structure": "a calculated one, made by putting other elements into a structure from the Materials Project or the Crystallography Open Database and relaxing it with the learned potential PET-OMat"}, "values": {"filled_shells": {"Sc 3d": {"electrons_per_atom": 1.8, "centre_eV": -2.24, "lower_mark_eV": -6.2, "upper_mark_eV": -0.5}, "Mn 3d": {"electrons_per_atom": 5.7, "centre_eV": -3.03, "lower_mark_eV": -4.5, "upper_mark_eV": -1.0}, "Si 3p": {"electrons_per_atom": 3.5, "centre_eV": -3.29, "lower_mark_eV": -6.1, "upper_mark_eV": -1.2}}, "states_at_the_fermi_level_per_eV_per_atom": 0.54, "mean_states_per_eV_per_atom_in_ranges_from_the_fermi_level": {"−1.5 to 0 eV": 0.43, "−0.3 to 0 eV": 0.41, "0 to 0.3 eV": 0.61, "0 to 1.5 eV": 0.77}, "shares_at_the_fermi_level_percent": {"Mn 3d": 62, "Si 3p": 15, "Sc 3d": 7, "Ca 3d": 4, "the rest": 12}, "states_at_the_fermi_level_per_eV_per_atom_of_its_element": {"Ca 3d": 0.16, "Sc 3d": 0.54, "Mn 3d": 0.84, "Si 3p": 0.21}}, "ground_state": {"method": "r²SCAN", "program": "our DFT code", "energy_above_hull_meV_per_atom": 31, "magnetic_order": "antiferromagnetic"}, "notes_on_the_results": {"notes": ["Within 1.5 eV of the Fermi level the density of states, per eV and atom and averaged over about 0.1 eV, is highest (1.13) at +1.45 eV. Within 1.5 eV of the Fermi level it is lowest (0.30) at −0.35 eV."]}, "run_times": {"this_property": ["Our DFT code, r²SCAN single point with density of states, 2 runs (15 atoms, 9×9×9 k-mesh, 17×17×17 k-mesh for the density of states, spin-polarised): 4.1 to 4.2 min each on 16 vCPUs (AMD EPYC).", "Of these, the runs added for the analysis of the shells (methods run: r²SCAN) used 67 vCPU-minutes.", "Of these, the runs added for the analysis of the Fermi level (methods run: r²SCAN) used 66 vCPU-minutes.", "A calculation may also rest on runs that weren't added for it."]}}